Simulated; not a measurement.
{"material": "amorphous SiO₂/largely crystalline HfO₂ with an oxide layer of 50% Dy and 50% W", "family": "dipole layers between amorphous silica and largely crystalline hafnia", "design": {"dopant": "Dy", "codopant": "W", "share": 50}, "added_cations_1e14_per_cm2": {"Dy": 3.63, "W": 3.63}, "method": "Learned potentials made this structure. NEP89 quenched the two films, and PET-MAD relaxed them, and then, with every mass set to 25 u, melted the middle of the stack at 5000 K, held it at 3200 K for 4.5 ps, cooled it to 1400 K in 9 ps and then to 100 K, and relaxed it. r²SCAN in our DFT code at 500 eV (PAW, Γ point, dipole correction) then relaxed it for up to 12 steps, towards 0.12 eV/Å. Atoms tagged 0 stayed where the potentials put them, and those tagged 2 moved as one body. The undoped stacks' and crystalline oxides' values were calculated beforehand in our DFT code, with the same PAW files. A threshold shift is the vacuum step of a blank, which is the same stack with a layer of HfO₂, less this stack's. The learned potential is poor for open 4f shells, so it melted Y in place of Dy, and only the DFT relaxation tells the two apart. There Dy is trivalent, with its 4f electrons held in the core, so their levels are left out of the gap.", "check_against_measurements": "This method missed its check: for six elements, differences between mean shifts were 0.32 V off, where 0.25 was allowed and predicting no change gives 0.44. That supports a large change's direction, and not its size. The other quantities are unchecked. Measured with Dy alone, in other stacks: about −0.25 V from a 1 nm cap, of which an unknown share reached the interface (Van Elshocht et al., Journal of Vacuum Science and Technology B 27, 209, 2009). No measured shift was compared for W.", "limits": "There is no silicon channel, gate metal or fixed charge, and the layer was put at the interface by hand. The potentials have no explicit long-range electrostatics. PET-MAD's energies favour large dipoles more than r²SCAN's do, so it probably exaggerates differences between layers. The slab's free faces can set its gap. The melt's height is fixed by an assumed volume for each oxide, which the added thickness mostly repeats.", "note": "This is one small glass. Its step scatters from glass to glass by 0.6 to 1.2 V, depending on the layer, so only the mean of many is a prediction. A state's shares are as our DFT code divides it among the atoms, and another division would give other shares.", "caution": "Some of these results are doubtful; see the notes after them.", "zero_of_the_shifts": "The blank only adds HfO₂ to HfO₂, which should shift nothing, yet its vacuum step lies 0.26 ± 0.05 V from that of the stack with no layer, for an unknown cause. So the zero of these shifts is unsure by about that much, and those from the blank were mostly more negative than the measured ones.", "threshold_shift_of_all_cells_V": {"mean": -0.297, "standard_error": 0.073, "cells": 128, "mean_from_the_stack_with_no_layer": -0.032}, "r2SCAN": {"vacuum_step_hafnia_less_silica_eV": -1.843, "slab_gap_eV": 3.41, "highest_filled_state_shares": {"O": 0.94, "Si": 0.01, "Hf": 0.01, "W": 0.01, "Dy": 0.03}, "lowest_empty_state_shares": {"O": 0.4, "Si": 0.01, "Hf": 0.05, "W": 0.53, "Dy": 0.01}, "threshold_shift_V": -0.053, "largest_force_left_eV_per_angstrom": 0.543, "dopants": {"Dy": {"effective_coordination_number": 5.6, "oxygen_bond_angstrom": 2.278, "share_of_its_oxygens_on_Si": 0.32, "share_of_its_oxygens_on_Hf": 0.58}, "W": {"effective_coordination_number": 4.53, "oxygen_bond_angstrom": 1.838, "share_of_its_oxygens_on_Si": 0.11, "share_of_its_oxygens_on_Hf": 0.67}}, "Si_O_Si_bridges": 44, "oxygens_on_one_Si": 8, "O_O_bonds": 0}, "structure_from_the_learned_potentials": {"cell_angstrom": [10.5, 10.5, 30.0], "elements": "O O O O Si Si O Si Si Si Si O O Si O O O O Si O O O Si O O O Si Si O Si Si Si Si O O O O Si O O O Si O Si O O O O Si O O O O O O Si Si O Si O O O O O Si O O O O Si O O Hf O O O O O O O O O O O O O O Hf O Hf O Hf O O Hf O O O O O Hf Hf O Hf O O O O O Hf O Hf Hf Hf O Hf O Hf O Hf O O O O O O Hf Hf Hf O Hf O O O Hf Hf Hf O O O O Hf Hf O O W O O O Dy O O O O O O Dy W O Dy O O O W O Dy O O O W", "tags": "11100110101111110100100100100100010101110111101110000011010011101010010111211112112221122211221212112121222222211222121212121112221211212112111211111111111111111111111111", "positions_angstrom": [[1.183, 3.632, 10.877], [1.894, 7.7, 12.654], [2.881, 5.28, 12.594], [1.158, 9.436, 7.301], [10.282, 9.322, 8.107], [6.482, 5.849, 12.661], [7.192, 9.404, 11.786], [3.871, 9.848, 6.615], [0.205, 2.647, 11.717], [7.702, 5.45, 6.567], [3.876, 0.207, 9.533], [3.672, 7.052, 10.665], [1.198, 6.227, 10.721], [0.654, 8.633, 13.041], [7.63, 6.956, 13.031], [9.218, 3.089, 12.183], [6.388, 6.367, 6.367], [0.027, 1.357, 10.746], [8.786, 3.986, 8.96], [4.925, 8.612, 6.445], [10.176, 4.703, 9.191], [4.45, 1.598, 8.937], [5.206, 7.167, 7.128], [6.91, 1.627, 11.714], [5.641, 7.363, 8.693], [8.546, 9.056, 5.527], [5.15, 7.072, 15.09], [4.771, 2.083, 7.423], [7.656, 3.997, 5.832], [1.114, 4.882, 9.856], [1.164, 9.407, 5.689], [3.706, 4.853, 8.023], [9.131, 0.048, 5.93], [4.754, 5.004, 9.266], [3.899, 6.18, 7.088], [7.836, 3.514, 10.145], [9.299, 10.493, 7.56], [7.665, 3.088, 11.691], [0.671, 9.011, 14.62], [6.891, 4.278, 12.486], [9.624, 7.906, 7.647], [0.924, 0.021, 10.702], [3.708, 7.228, 15.778], [6.129, 0.173, 11.811], [5.054, 10.328, 10.613], [0.422, 7.996, 5.281], [1.03, 2.417, 13.077], [6.065, 6.324, 11.17], [5.036, 6.47, 9.957], [3.931, 3.467, 7.192], [6.352, 2.299, 7.291], [4.395, 0.877, 6.38], [0.125, 0.099, 5.224], [2.744, 9.601, 5.43], [2.045, 8.784, 18.244], [5.236, 10.123, 14.702], [9.46, 7.758, 6.011], [0.983, 10.083, 12.3], [7.792, 2.586, 6.638], [8.871, 6.288, 5.791], [7.97, 1.452, 17.073], [5.278, 0.267, 13.21], [10.496, 5.079, 14.404], [8.246, 1.367, 5.648], [8.114, 8.487, 12.793], [8.867, 2.793, 7.849], [2.46, 0.328, 10.31], [2.251, 5.004, 8.722], [7.91, 5.144, 8.172], [2.483, 6.531, 11.688], [3.472, 9.816, 8.203], [0.169, 9.493, 9.686], [10.111, 2.058, 18.194], [3.16, 9.601, 21.089], [1.6, 9.446, 24.774], [8.126, 9.438, 14.102], [4.354, 8.017, 19.41], [3.968, 10.284, 15.672], [8.511, 5.605, 21.054], [6.842, 5.948, 24.776], [0.598, 8.96, 20.629], [8.595, 8.827, 16.38], [1.914, 7.696, 22.957], [9.658, 9.451, 24.724], [9.654, 5.956, 24.731], [7.252, 7.596, 19.762], [8.396, 2.68, 21.251], [5.695, 0.699, 24.345], [4.445, 4.206, 22.764], [8.287, 5.952, 23.254], [9.41, 8.022, 18.628], [5.45, 7.441, 20.828], [4.444, 0.699, 22.759], [7.17, 4.201, 22.961], [7.197, 3.916, 20.259], [7.169, 0.7, 22.96], [5.748, 5.412, 20.424], [4.4, 5.958, 24.722], [3.305, 6.109, 21.151], [10.126, 3.266, 16.504], [5.698, 4.2, 24.348], [4.65, 0.855, 20.605], [7.168, 7.7, 22.963], [4.02, 4.176, 20.536], [1.918, 0.699, 22.956], [9.697, 0.7, 22.77], [9.656, 2.45, 24.725], [6.843, 9.45, 24.776], [1.915, 4.202, 22.951], [3.032, 9.448, 23.24], [4.401, 9.451, 24.713], [10.332, 0.306, 20.849], [3.121, 2.302, 17.124], [0.452, 0.698, 24.351], [9.696, 4.202, 22.771], [5.694, 7.699, 24.349], [0.326, 2.191, 20.327], [0.453, 4.199, 24.352], [6.436, 9.209, 17.889], [0.45, 7.697, 24.355], [8.664, 9.442, 21.185], [1.599, 5.945, 24.775], [6.522, 1.063, 19.378], [1.599, 2.452, 24.768], [6.142, 6.844, 16.377], [3.189, 2.348, 21.135], [7.405, 9.795, 19.568], [3.035, 5.95, 23.243], [8.285, 9.45, 23.253], [4.402, 2.451, 24.713], [10.177, 4.193, 20.605], [6.843, 2.45, 24.772], [5.559, 2.798, 20.745], [1.478, 1.553, 17.898], [8.287, 2.45, 23.251], [2.326, 7.949, 20.102], [3.034, 2.451, 23.238], [4.394, 1.077, 18.367], [9.242, 0.435, 19.193], [9.697, 7.697, 22.77], [8.72, 5.957, 16.792], [9.479, 7.477, 20.545], [7.581, 7.522, 17.539], [4.444, 7.698, 22.76], [2.656, 4.344, 16.324], [6.2, 1.836, 17.611], [0.838, 6.296, 16.885], [2.81, 6.36, 18.683], [5.886, 9.621, 20.894], [0.935, 0.804, 14.571], [9.692, 8.265, 12.433], [2.412, 2.14, 15.251], [5.094, 2.438, 16.353], [5.567, 8.546, 14.474], [5.394, 5.997, 13.874], [0.823, 4.163, 18.782], [0.297, 8.529, 16.92], [8.413, 0.078, 15.563], [9.174, 1.182, 14.415], [2.016, 4.122, 14.145], [7.881, 3.998, 14.99], [10.137, 0.279, 16.516], [6.495, 0.319, 15.593], [1.914, 5.179, 17.772], [8.925, 3.758, 19.086], [4.085, 8.75, 17.318], [6.477, 3.426, 18.3], [0.51, 6.2, 20.464], [3.417, 3.791, 18.648], [9.299, 4.647, 15.679]]}, "structure_after_r2SCAN": {"cell_angstrom": [10.5, 10.5, 30.0], "elements": "O O O O Si Si O Si Si Si Si O O Si O O O O Si O O O Si O O O Si Si O Si Si Si Si O O O O Si O O O Si O Si O O O O Si O O O O O O Si Si O Si O O O O O Si O O O O Si O O Hf O O O O O O O O O O O O O O Hf O Hf O Hf O O Hf O O O O O Hf Hf O Hf O O O O O Hf O Hf Hf Hf O Hf O Hf O Hf O O O O O O Hf Hf Hf O Hf O O O Hf Hf Hf O O O O Hf Hf O O W O O O Dy O O O O O O Dy W O Dy O O O W O Dy O O O W", "tags": "11100110101111110100100100100100010101110111101110000011010011101010010111211112112221122211221212112121222222211222121212121112221211212112111211111111111111111111111111", "positions_angstrom": [[1.26, 3.695, 11.018], [2.1, 7.732, 12.565], [3.156, 5.315, 12.374], [1.158, 9.436, 7.301], [10.282, 9.322, 8.107], [6.594, 5.72, 12.554], [7.419, 9.281, 11.681], [3.871, 9.848, 6.615], [0.263, 2.603, 11.724], [7.702, 5.45, 6.567], [3.954, 0.174, 9.522], [3.712, 7.139, 10.518], [1.243, 6.253, 10.708], [0.883, 8.669, 13.001], [7.81, 6.772, 12.831], [9.246, 2.992, 12.103], [6.388, 6.367, 6.367], [0.178, 1.399, 10.644], [8.786, 3.986, 8.96], [4.925, 8.612, 6.445], [10.197, 4.629, 9.268], [4.45, 1.598, 8.937], [5.206, 7.167, 7.128], [7.02, 1.491, 11.626], [5.641, 7.363, 8.693], [8.546, 9.056, 5.527], [5.429, 6.814, 15.144], [4.771, 2.083, 7.423], [7.656, 3.997, 5.832], [1.147, 4.875, 9.896], [1.164, 9.407, 5.689], [3.706, 4.853, 8.023], [9.131, 0.048, 5.93], [4.765, 4.982, 9.251], [3.899, 6.18, 7.088], [7.806, 3.488, 10.105], [9.299, 10.493, 7.56], [7.703, 2.974, 11.621], [1.153, 9.036, 14.553], [6.89, 4.13, 12.426], [9.624, 7.906, 7.647], [1.009, 0.02, 10.65], [4.037, 6.851, 15.943], [6.309, 0.012, 11.714], [5.179, 10.248, 10.546], [0.422, 7.996, 5.281], [1.01, 2.327, 13.115], [6.066, 6.253, 11.133], [5.058, 6.45, 9.916], [3.931, 3.467, 7.192], [6.352, 2.299, 7.291], [4.395, 0.877, 6.38], [0.125, 0.099, 5.224], [2.744, 9.601, 5.43], [2.716, 8.498, 18.045], [5.528, 10.056, 14.693], [9.46, 7.758, 6.011], [1.041, 10.088, 12.22], [7.792, 2.586, 6.638], [8.871, 6.288, 5.791], [8.504, 1.179, 16.89], [5.538, 0.025, 13.159], [10.891, 4.917, 14.208], [8.246, 1.367, 5.648], [8.265, 8.331, 12.749], [8.867, 2.793, 7.849], [2.566, 0.289, 10.33], [2.251, 5.004, 8.722], [7.91, 5.144, 8.172], [2.598, 6.568, 11.571], [3.472, 9.816, 8.203], [0.203, 9.496, 9.673], [10.687, 1.683, 17.888], [3.89, 9.218, 20.821], [2.374, 9.078, 24.49], [7.929, 9.094, 14.142], [5.071, 7.677, 19.086], [4.294, 10.432, 15.685], [9.223, 5.232, 20.754], [7.616, 5.58, 24.493], [1.298, 8.579, 20.354], [9.314, 8.212, 15.918], [2.688, 7.328, 22.674], [10.431, 9.083, 24.441], [10.428, 5.587, 24.448], [7.925, 7.268, 19.454], [9.187, 2.335, 20.97], [6.469, 0.33, 24.062], [5.218, 3.837, 22.48], [9.06, 5.583, 22.971], [10.085, 7.678, 18.333], [6.144, 7.074, 20.527], [5.218, 0.33, 22.475], [7.944, 3.832, 22.678], [7.899, 3.554, 20.015], [7.943, 0.331, 22.677], [6.458, 5.055, 20.116], [5.174, 5.59, 24.438], [4.069, 5.762, 20.876], [10.643, 2.728, 16.042], [6.472, 3.832, 24.065], [5.384, 0.51, 20.347], [7.942, 7.332, 22.68], [4.717, 3.821, 20.171], [2.691, 0.33, 22.673], [10.47, 0.332, 22.487], [10.43, 2.081, 24.442], [7.617, 9.082, 24.493], [2.689, 3.834, 22.668], [3.806, 9.079, 22.957], [5.175, 9.083, 24.43], [11.07, -0.059, 20.568], [3.748, 1.945, 16.543], [1.226, 0.33, 24.068], [10.47, 3.834, 22.488], [6.468, 7.331, 24.066], [1.082, 1.795, 19.93], [1.226, 3.83, 24.069], [7.392, 9.004, 17.502], [1.224, 7.329, 24.072], [9.399, 9.063, 20.913], [2.372, 5.576, 24.492], [7.17, 0.717, 19.142], [2.373, 2.084, 24.484], [6.606, 6.605, 16.261], [3.912, 1.998, 20.844], [8.112, 9.481, 19.329], [3.809, 5.581, 22.96], [9.058, 9.082, 22.969], [5.176, 2.082, 24.429], [10.882, 3.801, 20.285], [7.617, 2.081, 24.489], [6.263, 2.456, 20.508], [2.003, 1.202, 17.16], [9.06, 2.081, 22.968], [3.024, 7.578, 19.843], [3.808, 2.083, 22.955], [5.037, 0.755, 18.088], [9.89, 0.116, 19.006], [10.471, 7.328, 22.487], [9.211, 5.423, 16.667], [10.185, 7.105, 20.238], [8.246, 7.127, 17.267], [5.218, 7.33, 22.477], [3.208, 4.002, 15.964], [6.728, 1.577, 17.374], [1.407, 5.954, 16.684], [3.404, 5.975, 18.507], [6.589, 9.248, 20.635], [1.192, 0.821, 14.75], [9.879, 8.211, 12.597], [3.039, 1.961, 14.669], [5.724, 2.36, 16.129], [5.552, 8.437, 14.783], [5.586, 5.897, 13.824], [1.446, 3.791, 18.405], [1.0, 8.18, 16.658], [8.744, -0.42, 15.57], [9.433, 0.575, 14.317], [2.408, 3.937, 13.797], [8.345, 3.699, 14.672], [10.438, -0.145, 16.517], [6.815, 0.16, 15.61], [2.57, 4.844, 17.468], [9.592, 3.339, 18.782], [4.703, 8.629, 17.148], [7.1, 3.137, 18.115], [1.195, 5.799, 20.188], [4.051, 3.435, 18.31], [9.772, 4.232, 15.429]]}, "notes_on_the_results": {"known_limit": "Where our DFT code holds a lanthanide's 4f shell in the core, it uses pslibrary's PAW files with an added f projector. That projector was set by agreement with VASP, so a repeat in VASP isn't wholly independent. "}, "run_times": ["melt and quench of 2 cells with the learned potential PET-MAD, 64 runs (170 atoms): 2,054 to 5,430 s each on 4 vCPUs (AMD EPYC, Intel Xeon).", "r²SCAN relaxation in our DFT code, 128 runs (170 atoms): 115 to 960 s each on 16 vCPUs (AMD EPYC, Intel Xeon).", "HSE06 single point in our DFT code, 4 runs (170 atoms): 704 to 1,156 s each on 16 vCPUs (AMD EPYC, Intel Xeon)."]}